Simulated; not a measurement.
{"formula": "P2Te2S9", "space_group": "Cc", "property": "orbital make-up of the electronic states", "method": {"name": "r²SCAN+rVV10, with Löwdin's projections of the states", "program": "our DFT code", "known_error": "In our tests on 61 crystals, our DFT code and VASP agreed within 0.05 eV on a centre and 1 point on a share nine times in ten, but another choice of orbitals often changes a share by 10 to 60% of itself, and typically moves a centre by 0.1 eV, or by 0.3 for an early metal's d and 0.7 for a metal's p."}, "notes": ["Our DFT code projects the states on free atoms' orbitals, made orthogonal by Löwdin's method, and our own script averages over energy, so counts and shares are approximate.", "A shell's centre is the mean energy of the middle 80% of its filled states, over all its element's atoms, and its marks are the means around their 10% and 90% points. Its count includes its share of the bonds, so a formally empty shell has one too.", "Energies are from the valence-band top, and states are counted down to −17 eV. A shell may have gaps between its marks, so its centre is a mean and needn't be a level. Weight in a distant band can pull a mark far out, and the centre too.", "The shares of the highest filled and the lowest empty state are means over any states that are degenerate with them. Those within 0.3 eV can differ, since a flatter band nearby can outweigh that state.", "The rest of the states lies in shells that aren't named, such as most elements' outer s, or in no orbital, as between the atoms.", "These states are calculated without spin–orbit coupling, which would split Te 5p.", "The remaining notes are on the crystal's structure and ground state.", "The gap in r²SCAN+rVV10 is typically 20 to 30% too narrow, by our tests."], "values": {"filled_shells": {"P 3p": {"electrons_per_atom": 2.8, "centre_eV": null, "lower_mark_eV": null, "upper_mark_eV": -3.3}, "Te 5s": {"electrons_per_atom": 1.9, "centre_eV": -11.57, "lower_mark_eV": -15.1, "upper_mark_eV": -4.2}, "Te 5p": {"electrons_per_atom": 3.1, "centre_eV": null, "lower_mark_eV": null, "upper_mark_eV": -2.0}, "S 3p": {"electrons_per_atom": 4.5, "centre_eV": -2.5, "lower_mark_eV": -6.6, "upper_mark_eV": -0.4}}, "shares_within_0.3_eV_of_the_valence_band_top_percent": {"S 3p": 92, "Te 5p": 3, "Te 5s": 1, "P 3p": 1, "the rest": 3}, "shares_within_0.3_eV_of_the_conduction_band_bottom_percent": {"S 3p": 48, "Te 5p": 36, "P 3p": 4, "Te 5s": 3, "the rest": 9}, "shares_of_the_highest_filled_state_percent": {"S 3p": 92, "Te 5p": 4, "Te 5s": 1, "P 3p": 1, "the rest": 3}, "shares_of_the_lowest_empty_state_percent": {"S 3p": 45, "Te 5p": 36, "P 3p": 6, "Te 5s": 4, "the rest": 9}}, "structure": {"cell": {"a": 6.777, "b": 16.405, "c": 11.543, "beta": 100.61}, "sites": [["P", "4a", 0, 0.1048, 0], ["P", "4a", 0.0895, 0.1822, 0.6116], ["Te", "4a", 0.3804, 0.2143, 0.3243], ["Te", "4a", 0.4237, 0.012, 0.5578], ["S", "4a", 0.0376, 0.1822, 0.436], ["S", "4a", 0.0514, 0.4159, 0.8929], ["S", "4a", 0.1015, 0.2245, 0.9933], ["S", "4a", 0.1328, 0.2988, 0.6866], ["S", "4a", 0.1326, 0.0745, 0.1666], ["S", "4a", 0.1574, 0.0285, 0.899], ["S", "4a", 0.2098, 0.4017, 0.4382], ["S", "4a", 0.3771, 0.1347, 0.6743], ["S", "4a", 0.3857, 0.373, 0.1913]], "relaxed_in": "r²SCAN+rVV10", "starting_structure": "a calculated one from the Open Quantum Materials Database"}, "ground_state": {"method": "r²SCAN+rVV10", "program": "our DFT code", "energy_above_hull_meV_per_atom": 56, "magnetic_order": "none"}, "notes_on_the_results": {"notes": ["Part of P 3p lies far down, among the s bands, which pull its lower mark down to −13.3 eV, and can pull its centre too, which comes out at −7.63 eV, so neither is given as a value.", "Part of Te 5p lies far down, among the s bands, which pull its lower mark down to −11.1 eV, and can pull its centre too, which comes out at −4.76 eV, so neither is given as a value."]}, "run_times": {"this_property": ["Our DFT code, r²SCAN+rVV10 single point with density of states (26 atoms, 48 k-points, 405-point k-mesh for the density of states): 2.3 min on 16 vCPUs (AMD EPYC)."]}}